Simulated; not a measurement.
{"formula": "Ag2PdF4", "space_group": "I4/mmm", "property": "phonon spectrum", "method": {"name": "harmonic phonons by finite displacements in r²SCAN", "program": "The DFT code for the forces and phonopy 4.13 for the interpolation, with our own scripts for the force constants and sums", "known_error": "In our tests of r²SCAN on insulators without moments, the highest optical frequency at Γ, without any longitudinal shift, was typically 1.3% from the measured one (91 crystals) and the entropy at 298 K 1.2% (62), with nine in ten within about 6 and 4%, but one soft polar mode was 30% too low."}, "notes": ["The force constants are from frozen waves at 7 distinct wavevectors, on a superlattice that is at least 11 Å across.", "The LO–TO splitting is from Born charges and ε∞ found by perturbation theory with r²SCAN.", "The optical frequencies at Γ are without the shift of the longitudinal modes.", "The sums over the modes are given whether or not the crystal survives to each temperature, and leave out anharmonicity and thermal expansion.", "An instability between the calculated wavevectors could be missed, as could a weak one to a uniform strain.", "The Debye temperature is that of a Debye spectrum with the same mean frequency, and can lie far from the usual one, which rests on the sound waves.", "The dispersion's lines are in the reciprocal axes of the conventional cell, and run from Γ up to the wave that doubles the primitive cell. A point with * is interpolated, which is least sure for the lowest branches, and can make a real mode imaginary. At ζ = 0 the longitudinal modes have their shift for that direction.", "Wavevectors q are in the reciprocal axes of the conventional cell.", "The remaining notes are on the crystal's structure and ground state.", "r²SCAN puts Cu's and Ag's filled d levels too high, so such a compound's gap is typically 1 to 2 eV too narrow, and can close."], "caution": "Some of these results are doubtful; see the notes after them.", "structure": {"cell": {"a": 5.867, "c": 6.097}, "sites": [["Ag", "4d", 0, 0.5, 0.25], ["Pd", "2a", 0, 0, 0], ["F", "8h", 0.2377, 0.2377, 0]], "relaxed_in": "r²SCAN", "starting_structure": "a calculated one, made by putting other elements into a structure from the Materials Project or the Crystallography Open Database and relaxing it with the learned potential PET-OMat"}, "values": {"has_imaginary_modes": null, "highest_frequency_cm-1": 543, "optical_frequencies_at_gamma_cm-1": [51, 51, 83, 95, 95, 98, 113, 167, 170, 170, 209, 253, 259, 259, 433, 484, 503, 503], "highest_longitudinal_frequency_at_gamma_cm-1": 543, "frequencies_at_zone_boundary_cm-1": {"q = (1/2, 1/2, 0)": [11, 34, 48, 58, 64, 91, 94, 100, 109, 118, 137, 170, 183, 212, 236, 251, 278, 451, 481, 505, 522], "q = (0, 0, 1)": [24, 24, 57, 57, 70, 73, 73, 97, 97, 105, 113, 124, 205, 226, 226, 264, 300, 434, 490, 511, 511], "q = (1/2, 0, 1/2)": [33, 38, 57, 61, 85, 89, 94, 98, 102, 110, 144, 160, 194, 230, 234, 251, 272, 441, 483, 499, 524]}, "dispersion_cm-1": {"(ζ, 0, 0)": {"ζ = 0": [0, 0, 0, 51, 51, 83, 95, 98, 113, 118, 167, 170, 170, 209, 253, 259, 283, 433, 484, 503, 543], "ζ = 1/4*": [10, 22, 44, 49, 54, 82, 91, 97, 120, 123, 135, 162, 192, 217, 248, 251, 285, 437, 483, 501, 542], "ζ = 1/2": [18, 41, 44, 60, 72, 83, 87, 93, 101, 121, 134, 140, 204, 234, 237, 237, 290, 441, 483, 499, 534], "ζ = 3/4*": [24, 32, 53, 65, 67, 79, 84, 90, 94, 115, 122, 126, 206, 226, 229, 256, 297, 437, 486, 506, 521], "ζ = 1": [24, 24, 57, 57, 70, 73, 73, 97, 97, 105, 113, 124, 205, 226, 226, 264, 300, 434, 490, 511, 511]}, "(ζ, ζ, 0)": {"ζ = 0": [0, 0, 0, 51, 51, 83, 95, 98, 113, 118, 167, 170, 170, 209, 253, 259, 283, 433, 484, 503, 543], "ζ = 1/8*": [7, 12, 33, 50, 53, 78, 97, 99, 116, 119, 145, 170, 183, 214, 246, 260, 282, 436, 483, 504, 540], "ζ = 1/4*": [12, 26, 45, 58, 63, 70, 96, 107, 113, 122, 129, 170, 186, 224, 231, 258, 281, 442, 482, 504, 533], "ζ = 3/8*": [14, 38, 40, 62, 63, 83, 95, 105, 110, 114, 136, 170, 184, 218, 233, 254, 279, 449, 481, 505, 526], "ζ = 1/2": [11, 34, 48, 58, 64, 91, 94, 100, 109, 118, 137, 170, 183, 212, 236, 251, 278, 451, 481, 505, 522]}, "(0, 0, ζ)": {"ζ = 0": [0, 0, 0, 51, 51, 83, 95, 95, 113, 120, 167, 170, 170, 247, 253, 259, 259, 433, 484, 503, 503], "ζ = 1/4*": [11, 11, 42, 57, 57, 86, 93, 93, 113, 121, 160, 160, 173, 250, 255, 255, 259, 433, 485, 504, 504], "ζ = 1/2": [25, 25, 66, 66, 76, 85, 90, 90, 113, 122, 130, 130, 188, 243, 243, 256, 275, 434, 487, 507, 507], "ζ = 3/4*": [39, 39, 60, 60, 76, 84, 84, 98, 99, 99, 113, 123, 200, 231, 231, 262, 292, 434, 489, 510, 510], "ζ = 1": [24, 24, 57, 57, 70, 73, 73, 97, 97, 105, 113, 124, 205, 226, 226, 264, 300, 434, 490, 511, 511]}}, "density_of_states": {"bin_width_cm-1": 40, "percent_of_modes": [8, 17, 22, 10, 4, 10, 9, 2, 0, 0, 2, 3, 11, 3]}, "mean_frequency_cm-1": 199, "mean_frequency_by_element_cm-1": {"Ag": 77, "Pd": 178, "F": 264}, "debye_temperature_of_the_mean_frequency_K": 381, "widest_gap_cm-1": 133, "branch_groups": [{"branches": 17, "range_cm-1": [0, 300], "kinetic_energy_percent": {"F": 51, "Ag": 35, "Pd": 14}}, {"branches": 1, "range_cm-1": [433, 451], "kinetic_energy_percent": {"F": 100}}, {"branches": 1, "range_cm-1": [479, 490], "kinetic_energy_percent": {"F": 99}}, {"branches": 2, "range_cm-1": [499, 543], "kinetic_energy_percent": {"F": 71, "Pd": 29}}], "zero_point_energy_meV_per_atom": 36.9, "vibrational_free_energy_meV_per_atom": {"50 K": 36, "100 K": 30, "200 K": 8, "298 K": -24, "600 K": -164, "1000 K": -408}, "vibrational_entropy_J_per_K_mol_atoms": {"50 K": 6.5, "100 K": 14.8, "200 K": 27.2, "298 K": 35.7, "600 K": 52.1, "1000 K": 64.6}, "isochoric_heat_capacity_J_per_K_mol_atoms": {"50 K": 9.1, "100 K": 15.0, "200 K": 20.3, "298 K": 22.4, "600 K": 24.2, "1000 K": 24.7}, "isochoric_specific_heat_at_298_K_J_per_g_K": 0.394, "mean_on_site_force_constant_N_per_m": {"Ag": 47, "Pd": 385, "F": 104}, "rms_displacement_along_one_axis_at_298_K_Å": null, "rms_displacement_along_one_axis_at_0_K_Å": null, "rms_displacement_by_axis_at_298_K_Å": null}, "ground_state": {"method": "r²SCAN", "program": "dft", "energy_above_hull_meV_per_atom": 39, "magnetic_order": "none"}, "notes_on_the_results": {"notes": ["The mode of 11 cm⁻¹ at q = (1/2, 1/2, 0) is within the calculation's noise of zero, and so might be imaginary.", "The zone's boundary is listed only where a wave doubles the cell. The softest mode there has 51% of its kinetic energy on Ag and 49% on F, and moves the atoms mostly along c. F moves furthest.", "A mode at Γ or on the zone's boundary is too soft, beside the calculation's noise, to be sure of its frequency or that it's real, so the displacements are unsettled and may be far off, and the sums at 50 to 200 K are less sure than the rest.", "The remaining notes are on the crystal's structure and ground state.", "The crystal's relaxation moved far from the starting structure.", "The crystal's relaxation began in space group Cmce with 14 atoms in the primitive cell, and ended within 0.03 Å of the higher symmetry of space group I4/mmm.", "The crystal lies 39 meV per atom above another structure of this formula, one built by analogy with a form of Ag₂NiF₄, in space group P2_1/c."]}, "run_times": {"this_property": ["r²SCAN single point, 7 runs (7 atoms, 256 k-points): 11 to 30 s each on 4 vCPUs (AMD EPYC), summing to 3.2 min.", "r²SCAN single point, 21 runs: from 8 s (14 atoms, 128 k-points) to 29 s (28 atoms, 64 k-points) on 16 vCPUs (AMD EPYC), summing to 6.4 min.", "r²SCAN DFPT permittivity and Born charges with their ground state (7 atoms, 192 k-points, further k-points of its own for the field's response): 11 s on 4 vCPUs (Intel Xeon 6975P-C).", "phonopy, phonon spectrum and thermal properties from given force constants (7 atoms): 2 s on 4 vCPUs (AMD EPYC).", "phonopy, phonon density of states from given force constants (7 atoms): 2 s on 4 vCPUs (AMD EPYC).", "phonopy, phonon dispersion from given force constants (7 atoms): 2 s on 4 vCPUs (AMD EPYC).", "Together these used 1.9 vCPU-hours."]}}